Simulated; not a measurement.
{"formula": "Sc4Ir2Ga", "space_group": "R-3m", "property": "plasma frequency and Fermi velocity", "method": {"name": "r²SCAN", "program": "The DFT code and BoltzTraP2 26.3.1", "known_error": "In our tests on 28 metals, its plasma frequencies missed the measured ones by 13% in the median and were mostly too high, most of all in the magnets Fe and FeSn, at 1.7 and 2.6 times the measured."}, "notes": ["BoltzTraP2 interpolated the bands from 168 irreducible k-points. The sums over the Fermi surface are at 300 K, without spin–orbit coupling. The plasma frequency is Drude's, unscreened. All electrons are taken to have one mean free path λ, which isn't calculated. Correlations that make electrons heavier are left out."], "values": {"plasma_frequency_eV": 2.97, "rms_fermi_velocity_1e5_m_per_s": 3.6, "resistivity_times_mean_free_path_1e-16_ohm_m2": 20.6, "lowest_plasma_frequency_eV": 2.86, "highest_plasma_frequency_eV": 3.18, "resistivity_times_mean_free_path_along_best_axis_1e-16_ohm_m2": 17.8, "resistivity_times_mean_free_path_along_worst_axis_1e-16_ohm_m2": 22.4}, "structure": {"cell": {"a": 4.589, "c": 21.971}, "sites": [["Sc", "6c", 0, 0, 0.1303], ["Sc", "6c", 0, 0, 0.3825], ["Ir", "6c", 0, 0, 0.2534], ["Ga", "3a", 0, 0, 0]], "relaxed_in": "r²SCAN", "starting_structure": "a calculated one from the Alexandria database"}, "ground_state": {"method": "r²SCAN", "program": "dft", "energy_above_hull_meV_per_atom": 21, "magnetic_order": "none"}, "notes_on_the_results": {"notes": ["The plasma frequency is 2.86 eV in the ab plane and 3.18 along c, with a root mean square of 2.97. On their own k-mesh, these sums have 0.50 states per eV and atom at the Fermi level.", "The resistivity times λ is 22.4 × 10⁻¹⁶ Ω m² in the ab plane and 17.8 along c, with a harmonic mean of 20.6."]}, "run_times": {"this_property": ["r²SCAN single point with band energies, 2 runs (7 atoms, 392 k-points): 14 s (bands at 58 k-points) and 20 s (bands at 168 k-points) on 4 vCPUs (AMD EPYC).", "r²SCAN single point with band energies (7 atoms, 392 k-points, bands at 320 k-points): 11 s on 16 vCPUs (AMD EPYC).", "BoltzTraP2, band interpolation and Boltzmann transport, 2 runs (7 atoms, 4 bands): 3 s (58 irreducible k-points) and 3 s (168 irreducible k-points) on 4 vCPUs (AMD EPYC).", "Together these used 5.6 vCPU-minutes."]}}